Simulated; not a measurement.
{"formula": "CsCaVS4", "space_group": "P2_1/m", "property": "refractive index and optical absorption", "method": {"name": "r²SCAN+rVV10 by independent particles, moved to HSE06's gap, without excitons, local fields, phonons or spin–orbit coupling", "program": "dft", "known_error": "In our tests on 54 crystals with direct gaps over 1.2 eV, it missed the refractive index measured below the gap by 3% on average, while Abbe numbers were about a quarter too high, and absorption near the edge was often only half the measured."}, "notes": ["The onsets share the error of HSE06's gap. We have no test on such crystals, and in our tests on other compounds of early transition metals HSE06 was usually wider than the measured gap, mostly an edge of absorption, by 0.4 to 1.0 eV.", "Coordinates of k are in the reciprocal axes of the conventional cell.", "The remaining notes are on the crystal's structure and ground state.", "The gap in r²SCAN+rVV10 is typically 20 to 30% too narrow, by our tests."], "values": {"refractive_index_at_long_wavelengths": 2.31, "electronic_permittivity": 5.33, "refractive_index_at_589_nm": 2.54, "refractive_index_at_589_nm_by_polarisation": {"nearly perpendicular to the ab plane": 2.46, "at 7° from a": 2.58, "along b": 2.58}, "birefringence_at_long_wavelengths": 0.076, "birefringence_at_589_nm": 0.12, "abbe_number": null, "onset_of_direct_absorption_at_1_per_μm_eV": 2.72, "onset_above_band_gap_eV": 0.35, "onset_of_direct_absorption_at_10_per_μm_eV": 2.81, "direct_absorption_at_589_nm_per_μm": 0, "efficiency_of_an_ideal_solar_cell_0.5_μm_thick_by_direct_absorption_percent": 7.8}, "structure": {"cell": {"a": 6.415, "b": 6.745, "c": 9.404, "beta": 109.28}, "sites": [["Cs", "2e", 0.2219, 0.25, 0.4329], ["Ca", "2e", 0.2744, 0.25, 0.9591], ["V", "2e", 0.7034, 0.25, 0.8297], ["S", "2e", 0.904, 0.25, 0.0595], ["S", "2e", 0.9018, 0.25, 0.686], ["S", "4f", 0.5139, 0.498, 0.2104]], "relaxed_in": "r²SCAN+rVV10", "starting_structure": "a calculated one from the Alexandria database"}, "ground_state": {"method": "r²SCAN+rVV10", "program": "dft", "energy_above_hull_meV_per_atom": 0, "magnetic_order": "none"}, "notes_on_the_results": {"notes": ["Every transition is moved up by 0.74 eV, which makes the least direct gap 2.48 eV, as in HSE06. The band gap in HSE06 is 2.37 eV, and without phonons nothing is absorbed between the two.", "The transition across r²SCAN+rVV10's least direct gap, at a point near k = (0.15, 0, −0.1), is forbidden or nearly so: its Kane energy 2|p|²/m is under 0.01 eV. The first transition at that point whose mean Kane energy is 1 eV or more lies 2.12 eV higher.", "Some polarisation reaches 1 per μm at 2.70 eV, and at 2.96 eV all of them do, a spread of 0.27 eV. The first polarisation lies along b and the last at 43° from a, 90° apart.", "Up to 9 eV, the mean ε₂, smoothed by 0.1 eV, has peaks of 5.4 at 3.3 eV, 6.8 at 4.3 eV and 5.3 at 5.3 eV.", "The mean index rises by 0.2991 from 656 to 486 nm, for an Abbe number of 5.2, which doesn't count, since the crystal absorbs at or near those wavelengths.", "Sunlight (AM1.5G) offers 7.9 mA/cm² above the band gap of 2.37 eV, of which a film 500 nm thick on a mirror, with no reflection at its front, absorbs 4.1 by direct transitions. With only the radiative loss of a perfect absorber with that gap, a film's efficiency would be 7.8%."]}, "run_times": {"this_property": ["HSE06 single point with band energies (14 atoms, 24 k-points, bands at 7 k-points): 25 s on 16 vCPUs (AMD EPYC).", "r²SCAN+rVV10 single point with independent-particle optics (14 atoms, 54 k-points, 145 bands, k·p interpolation between the k-points): 86 s on 4 vCPUs (AMD EPYC).", "r²SCAN+rVV10 single point with independent-particle optics (14 atoms, 54 k-points, 1 k-point for the optics, 46 empty bands): 43 s on 4 vCPUs (AMD EPYC).", "Together these used 15 vCPU-minutes."]}}